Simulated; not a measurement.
{"formula": "Na2Ta2SeS3", "space_group": "P3m1", "property": "electric field gradients and quadrupole couplings", "method": {"name": "r²SCAN", "program": "dft", "known_error": "In our tests on 74 crystals, 83 quadrupole couplings of various elements lay typically 10% from the measured ones, and within 25% four times in five, though small ones can be far off."}, "notes": ["The gradients are for atoms at rest. Vzz is the tensor's principal value of largest size. A coupling is the size of eQVzz/h, for the isotope's tabulated quadrupole moment Q (Stone, IAEA, INDC(NDS)-0833, 2021). A site's number counts its element's sites in the structure's order.", "Spin–orbit coupling is left out, which can move the gradients at and beside Ta. In our tests it moved some heavy elements' by next to nothing, and Bi's in Bi₂Se₃ by over half."], "values": {"sites": {"Na1": {"Vzz_1e21_V_per_m2": -0.89, "asymmetry": 0.0, "Vzz_axis": "along c", "isotope": "23Na", "quadrupole_coupling_size_MHz": 2.23, "highest_NQR_line_MHz": 1.12}, "Na2": {"Vzz_1e21_V_per_m2": -0.96, "asymmetry": 0.0, "Vzz_axis": "along c", "isotope": "23Na", "quadrupole_coupling_size_MHz": 2.41, "highest_NQR_line_MHz": 1.21}, "Ta1": {"Vzz_1e21_V_per_m2": -7.99, "asymmetry": 0.0, "isotope": "181Ta", "quadrupole_coupling_size_MHz": 612, "highest_NQR_line_MHz": 131}, "Ta2": {"Vzz_1e21_V_per_m2": -7.61, "asymmetry": 0.0, "isotope": "181Ta", "quadrupole_coupling_size_MHz": 583, "highest_NQR_line_MHz": 125}, "Se": {"Vzz_1e21_V_per_m2": 0.66, "asymmetry": 0.0}, "S1": {"Vzz_1e21_V_per_m2": -1.07, "asymmetry": 0.0, "isotope": "33S", "quadrupole_coupling_size_MHz": 1.8, "highest_NQR_line_MHz": 0.9}, "S2": {"Vzz_1e21_V_per_m2": -1.38, "asymmetry": 0.0, "isotope": "33S", "quadrupole_coupling_size_MHz": 2.32, "highest_NQR_line_MHz": 1.16}, "S3": {"Vzz_1e21_V_per_m2": -1.65, "asymmetry": 0.0, "isotope": "33S", "quadrupole_coupling_size_MHz": 2.77, "highest_NQR_line_MHz": 1.38}}}, "structure": {"cell": {"a": 3.426, "c": 14.375}, "sites": [["Na", "1a", 0, 0, 0], ["Na", "1a", 0, 0, 0.4909], ["Ta", "1a", 0, 0, 0.2446], ["Ta", "1a", 0, 0, 0.735], ["Se", "1b", "1/3", "2/3", 0.8521], ["S", "1b", "1/3", "2/3", 0.6283], ["S", "1c", "2/3", "1/3", 0.1372], ["S", "1c", "2/3", "1/3", 0.3519]], "relaxed_in": "r²SCAN", "starting_structure": "a calculated one from the Open Quantum Materials Database"}, "ground_state": {"method": "r²SCAN", "program": "dft", "energy_above_hull_meV_per_atom": 7, "magnetic_order": "none"}, "notes_on_the_results": {"notes": ["The remaining notes are on the crystal's structure and ground state.", "At its size, the gap in r²SCAN is typically 20 to 40% too narrow, by our tests, and can be under half the real one."]}, "run_times": {"this_property": ["r²SCAN single point with electric field gradients (8 atoms, 288 k-points): 14 s on 4 vCPUs (Intel Xeon)."]}}